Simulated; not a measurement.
{"reaction": "GaMe2(Me-amd) → GaMe(Me-amd) + Me", "what": "Loss of Me from (N,N'-dimethylacetamidinato)dimethylgallium as a radical, in the gas", "ligands": {"Me": "methyl", "Me-amd": "N,N'-dimethylacetamidinato"}, "about": "Each species is calculated as one uncharged molecule in vacuum, in its lowest form found, whatever its form in a real solid, liquid or vapour. Molecules are chosen to fill series, and some have never been made.", "series": ["Loss of Me from MMe2(Me-amd) as a radical, in the gas", "Loss of Me from GaMe2Z as a radical, in the gas"], "method": {"program": "The DFT code, in Gaussian basis sets, with all electrons and scalar relativity (X2C).", "structures": "Shapes, conformers and spins were searched with the learned potential OrbMol-v2. The lowest few of each spin were then relaxed in PBE0-D3(BJ), which also gave the harmonic vibrations. That used x2c-TZVPPall on C and H, and the energies' basis on other atoms.", "energies": "Single points on those structures, each with a search for lower electronic states, in x2c-TZVPPall (quadruple zeta from K on) with added diffuse functions, and with no counterpoise correction. Open shells are unrestricted, and so is a singlet where that lowers it. Each species has the spin that is lowest in ωB97M-V, which is the main method. ωB97M(2) is a double hybrid.", "CCSD(T)": "On restricted Hartree–Fock orbitals, in x2c-TZVPPall, plus MP2's change on going to x2c-QZVPPall with added diffuse functions. Hf to Hg instead have cc-pwCVTZ-PP and cc-pwCVQZ-PP, with core potentials. The valence is correlated, with any shells just under it, and the rest is frozen. It isn't extrapolated to a complete basis.", "thermal_terms": "An ideal gas at 1 bar, of rigid rotors with PBE0-D3(BJ)'s unscaled harmonic vibrations. The entropy of modes under about 100 cm⁻¹ is damped by Grimme's formula. Only one conformer counts, so entropies and free energies of floppy molecules are rough. All the methods share these terms, and the spin–orbit shift.", "charges_and_bond_orders": "Intrinsic charges and spin populations come from the DFT code's own form of intrinsic atomic orbitals, and bond orders are Wiberg–Mayer indices in similar orbitals.", "spin_orbit_coupling": "Only degenerate radicals' first-order lowering is counted, from their PBE0 orbitals, or for a free atom from the DFT code's built-in PBE atom."}, "check_against_measurements": "This reaction counts as unchecked, as the check had too few cases like it. On 36 measured main-group bond enthalpies (nearly all to H, halogens or alkyls, and none of them to Ga or In), ωB97M-V is off by a mean of 10 kJ/mol (3.1%), and passes the marks that were set beforehand.", "check_of_the_search": "Of 139 random reactions that were searched again, with 2.5 times the effort and other random starts, 0 of 263 species and 2 of 32 saddles came out over 4 kJ/mol lower. The largest fall in a barrier was 41 kJ/mol (13%). The reaction enthalpies moved by a mean of 0.1 kJ/mol (0.04%). That leaves out 1 whose repeat hadn't ended.", "products_less_reactants": {"enthalpy_at_298_K_kJ_per_mol": {"ωB97M-V": 326.6, "PBE0-D3(BJ)": 315.5, "r²SCAN-D4": 298.7, "ωB97M(2)": 328.9, "CCSD(T)": 327.0}, "agreement": "The 5 values agree on its sign. They span 30 kJ/mol, or 9% of ωB97M-V's.", "its_parts_kJ_per_mol": {"ωB97M-V electronic energy": 340.1, "spin–orbit shift": 0.0, "PBE0-D3(BJ) zero-point energy": -17.6, "heating to 298 K": 4.1}, "PBE0-D3(BJ)_entropy_at_298_K_J_per_mol_K": 162, "ωB97M-V_Gibbs_energy_at_1_bar_kJ_per_mol": {"298 K": 278, "500 K": 244, "700 K": 210}, "D3(BJ)_dispersion's_part_of_PBE0's_value_kJ_per_mol": 8.1}, "the_broken_bond_in_PBE0-D3(BJ)": {"ligand": "Me", "distances_Å": {"Ga–C": 1.962}, "bond_order": 0.86, "relaxed_force_constant_N_per_m": 230, "ligand's_intrinsic_charge_e": -0.33, "ligand's_Bader_charge_e": -0.44, "electronic_energy_to_part_the_unrelaxed_fragments_kJ_per_mol": 365, "their_relaxation_afterwards_kJ_per_mol": {"the rest": -1, "the ligand": -36}}, "ceilings_on_the_rate": {"method": "A rough ceiling, as no path was searched: the equilibrium constant, times the rate at which the two products would rejoin if every collision of hard spheres 5 Å across did so, and at most kT/h. A barrier to rejoining, a change of spin or the need to line up makes the real rate lower, perhaps by powers of ten. It's the forward rate alone, in the high-pressure limit, so a small molecule at a reactor's pressure can be far slower, and a surface far faster. The rates aren't checked against measurements, and an error of 10 kJ/mol changes one 8-fold at 300 °C. The methods share their entropies, whose error can be tenfold too, and isn't in the spread.", "200 °C": {"log10_of_the_rate_per_s": {"ωB97M-V": -17.5, "PBE0-D3(BJ)": -16.2, "r²SCAN-D4": -14.4, "ωB97M(2)": -17.7, "CCSD(T)": -17.5}, "spread_across_methods_in_powers_of_ten": 3.3, "in_ωB97M-V": {"set_by": "the products' parting", "ΔH_kJ_per_mol": 327, "log10_of_the_prefactor_of_exp(−ΔH/RT)_per_s": 18.6}}, "300 °C": {"log10_of_the_rate_per_s": {"ωB97M-V": -11.2, "PBE0-D3(BJ)": -10.2, "r²SCAN-D4": -8.6, "ωB97M(2)": -11.4, "CCSD(T)": -11.2}, "spread_across_methods_in_powers_of_ten": 2.8, "in_ωB97M-V": {"set_by": "the products' parting", "ΔH_kJ_per_mol": 326, "log10_of_the_prefactor_of_exp(−ΔH/RT)_per_s": 18.5}}, "400 °C": {"log10_of_the_rate_per_s": {"ωB97M-V": -6.7, "PBE0-D3(BJ)": -5.9, "r²SCAN-D4": -4.6, "ωB97M(2)": -6.9, "CCSD(T)": -6.8}, "spread_across_methods_in_powers_of_ten": 2.3, "in_ωB97M-V": {"set_by": "the products' parting", "ΔH_kJ_per_mol": 325, "log10_of_the_prefactor_of_exp(−ΔH/RT)_per_s": 18.5}}}, "species": [{"species": "GaMe2(Me-amd)", "name": "(N,N'-dimethylacetamidinato)dimethylgallium", "formula": "C6H15GaN2", "spin": "singlet", "starts_relaxed": {"by the learned potential": 24, "by DFT, until clearly higher": 1}, "in_PBE0-D3(BJ)": {"bonds_to_the_centre": [{"ligand": "Me", "count": 2, "distances_Å": {"Ga–C": 1.962}, "bond_order": 0.86, "relaxed_force_constant_N_per_m": 230, "ligand's_intrinsic_charge_e": -0.33}, {"ligand": "Me-amd", "count": 1, "binds": "by 2 of its 2 possible donor atoms", "distances_Å": {"Ga–N": [2.019, 2.024]}, "sum_of_those_bonds'_orders": 1.05, "ligand's_intrinsic_charge_e": -0.26}], "angles_degrees": {"C–Ga–C": [125], "C–Ga–N": [113], "N–Ga–N": [65]}, "centre's_charge_e": {"intrinsic": 0.92, "Bader": 1.48}, "dipole_moment_D": 2.84, "highest_filled_level_eV": -5.93, "orbital_gap_eV": 5.58, "zero_point_energy_kJ_per_mol": 532.0, "entropy_at_298_K_J_per_mol_K": 493, "strongest_harmonic_infrared_bands_[cm⁻¹,km/mol]": [[766, 76], [1291, 79], [1438, 127], [1614, 454], [2995, 208]], "atoms_Å": "Ga 0.000 0.000 0.000; C 0.865 -1.549 0.838; H 1.605 -1.233 1.577; H 0.132 -2.170 1.357; H 1.368 -2.165 0.091; C -0.996 1.396 0.954; H -0.367 1.884 1.701; H -1.357 2.156 0.260; H -1.857 0.973 1.477; C 2.202 1.490 -1.944; N 1.048 0.726 -1.572; C 0.182 0.214 -2.427; C 0.268 0.331 -3.912; N -0.793 -0.428 -1.807; C -1.859 -1.094 -2.494; H 2.743 1.775 -1.042; H 2.901 0.925 -2.573; H 1.947 2.417 -2.473; H -0.623 0.830 -4.300; H 0.301 -0.663 -4.365; H 1.147 0.889 -4.226; H -2.438 -0.417 -3.135; H -1.508 -1.924 -3.120; H -2.550 -1.513 -1.762"}}, {"species": "GaMe(Me-amd)", "name": "(N,N'-dimethylacetamidinato)(methyl)gallium", "formula": "C5H12GaN2", "spin": "doublet", "⟨S²⟩_in_ωB97M-V": 0.752, "starts_relaxed": {"by the learned potential": 24, "by DFT, until clearly higher": 1}, "in_PBE0-D3(BJ)": {"bonds_to_the_centre": [{"ligand": "Me", "count": 1, "distances_Å": {"Ga–C": 1.988}, "bond_order": 0.91, "relaxed_force_constant_N_per_m": 194, "ligand's_intrinsic_charge_e": -0.29}, {"ligand": "Me-amd", "count": 1, "binds": "by 2 of its 2 possible donor atoms", "distances_Å": {"Ga–N": [2.026, 2.029]}, "sum_of_those_bonds'_orders": 1.11, "ligand's_intrinsic_charge_e": -0.25}], "angles_degrees": {"C–Ga–N": [114], "N–Ga–N": [65]}, "centre's_charge_e": {"intrinsic": 0.54, "Bader": 0.99}, "centre's_intrinsic_spin_population": 0.79, "dipole_moment_D": 3.08, "highest_filled_level_eV": -4.47, "orbital_gap_eV": 3.0, "zero_point_energy_kJ_per_mol": 436.2, "entropy_at_298_K_J_per_mol_K": 460, "strongest_harmonic_infrared_bands_[cm⁻¹,km/mol]": [[1284, 65], [1436, 124], [1570, 54], [1598, 349], [2997, 208]], "atoms_Å": "Ga 0.000 0.000 0.000; C -1.429 1.254 -0.581; H -1.161 1.726 -1.526; H -1.552 2.022 0.186; H -2.371 0.721 -0.714; C -0.640 -1.086 3.043; N 0.012 -0.354 1.998; C 1.118 0.353 2.151; C 1.862 0.518 3.433; N 1.511 0.894 1.010; C 2.705 1.672 0.871; H 0.001 -1.856 3.490; H -1.509 -1.595 2.627; H -1.001 -0.438 3.850; H 2.007 1.578 3.651; H 1.340 0.054 4.267; H 2.854 0.069 3.347; H 3.613 1.107 1.117; H 2.799 1.998 -0.165; H 2.695 2.574 1.495"}}, {"species": "Me", "name": "methyl radical", "formula": "CH3", "smiles": "[CH3]", "spin": "doublet", "⟨S²⟩_in_ωB97M-V": 0.753}], "run_times": ["search over shapes, conformers and spins, with the learned potential OrbMol-v2, 3 runs (4 to 24 atoms): 14 to 133 s each on 4 vCPUs (AMD EPYC).", "PBE0-D3(BJ) relaxations and vibrations, in the DFT code, 2 runs (20 to 24 atoms): 267 to 290 s each on 8 vCPUs (AMD EPYC).", "single points in four functionals, with PBE0's charges and bond orders, in the DFT code, 2 runs (20 to 24 atoms): 128 to 268 s each on 8 vCPUs (AMD EPYC).", "PBE0-D3(BJ) relaxations and vibrations, in the DFT code (4 atoms): 14 s on 4 vCPUs (Intel Xeon).", "single points in four functionals, with PBE0's charges and bond orders, in the DFT code (4 atoms): 15 s on 4 vCPUs (AMD EPYC).", "CCSD(T) in a triple-zeta basis, and MP2 in a quadruple-zeta one, in the DFT code (24 atoms): 21 s on one H200.", "CCSD(T) in a triple-zeta basis, and MP2 in a quadruple-zeta one, in the DFT code (20 atoms): 39 s on one H100.", "CCSD(T) in a triple-zeta basis, and MP2 in a quadruple-zeta one, in the DFT code (4 atoms): 4 s on 4 vCPUs (AMD EPYC).", "PBE0-D3(BJ) single points of the two unrelaxed fragments, in the DFT code (20 atoms): 9 s on 8 vCPUs (AMD EPYC)."]}